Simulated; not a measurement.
{"step": "Ni(EtCp)2* → Ni(cyclo[C(CHCH3)CHCHCHCH])(EtCp)* + H*", "abbreviations": {"EtCp": "ethylcyclopentadienyl, C7H9"}, "face": "NiAl(110)", "about": "Part of a network of reactions for the thermal atomic layer deposition of NiAl on itself. The slab was cut from the crystal at rev-vdW-DF2's lattice (a = 2.881 Å), and is 6.2 Å thick, with its lowest 50% of atoms held and Al and Ni outermost. In rev-vdW-DF2 it had the lowest surface energy of 8 endings of 5 low-index faces that aren't polar, each in its smallest cell, at chemical potentials midway between those of the film's equilibria with its two neighbouring solids. In rev-vdW-DF2's tests of this slab with Cl, CO and an adatom, a finer k-mesh than the energies' moved an energy of adsorption by up to 0.02 eV (1.2%), a wider cell (where the site was the same) by 0.01 eV (1.1%), and more held layers by 0.04 eV (2.9%), where the percentages are of those energies' mean size.", "method": "Plane-wave PAW DFT in our DFT code. rev-vdW-DF2 made the structures and vibrations, from starts that learned potentials proposed, and r²SCAN+rVV10, optB88-vdW and RPBE are single points on those structures. optB88-vdW is close kin to rev-vdW-DF2, so their agreement shows little, and RPBE has no dispersion, so it binds large fragments too weakly. A star marks what is adsorbed. Each fragment is alone in its cell on a clean face, where a film that grows is crowded and rough. Energies are electronic, with no zero-point energy unless they say so. The slab is Al56Ni56, with its lowest 56 atoms held, in a cell of 1.64 nm² by 27.5 Å, with a dipole correction. Its k-mesh is 2×2 shifted for structures and 3×3 for energies, which are extrapolated from a Gaussian smearing of 0.2 eV. Each energy had a search for lower electronic states. rev-vdW-DF2's also tested for a magnet, and the other methods have spin only where it found one. Wavenumbers are with the slab held still, so by the reduced mass the stretch of a bond to one of its atoms is too low, by up to about half where that atom is much the lighter. Reactants and products are each at their lowest found, and apart, from runs that aren't among those timed here. For a metal complex that any cycle doses, a whole silane, H2, O2, O3 and N2O, that is only among the forms in which it lands from the gas. Free molecules and solids were relaxed in rev-vdW-DF2 too, in cells and meshes of their own, and each method has one cutoff for them and the slab. Atoms count as bonded within 1.22 times the sum of their covalent radii plus 0.1 Å, and hollows of different stacking aren't told apart.", "search": "The learned potential PET-MAD began 18 scans and 40 guesses with the bonds half made, and refined the lowest, which it also tried at 24 other places. Another learned potential climbed from 32 copies of the lowest tops. DFT tried 4 of the lowest paths, and a lower one may exist. Moves between sites and conformers are taken to be faster than the step. One calculator jumped between all these structures, which is the likely cause of any warning on its trajectory's energy.", "known_errors": ["Against 15 barriers of small molecules on Ru, Rh, Ir and NiAl, derived from measurements (three are those of functionals that match molecular beams, one of them RPBE), the mean absolute error was 0.41 eV (46% of the mean size) in rev-vdW-DF2, 0.50 (55%) in r²SCAN+rVV10, 0.35 (39%) in optB88-vdW and 0.16 (18%) in RPBE. On average rev-vdW-DF2 put the 7 from the gas 0.56 eV (77%) too low, the 5 splittings on the surface 0.29 eV (31%) too low and the 3 recombinations 0.28 eV (22%) too high. In rev-vdW-DF2, 29 differences between them of over 0.2 eV (0.87 on average) were 58% off, and 86% had the right sign. So rev-vdW-DF2 missed our pass mark (0.2 eV and 25%, with differences under 50% off and 85% right in sign). RPBE met it. Trends between faces are barely tested. No measured case had a halogen, a precursor or a large ligand, or was on Mo or a silicide.", "In all 26 whole reactions that were checked against tabulated enthalpies (of metal halides, carbonyls and RuO₄), all four methods put the way from the gaseous precursor to the film too far uphill, by a mean 1.6 to 1.9 eV a molecule (47% to 57% of the mean size). Their spread doesn't show this error, and how it's shared among the steps is unknown.", "A random 162 steps were searched again on PET-MAD alone, about three times as hard and from another seed. In rev-vdW-DF2 its top was over 0.1 eV lower (about 14% of a typical barrier) in 24, and that much higher in 11. Only 10 of the lower ones were converged saddles that lead to the products, and those were at most 0.5 eV lower.", "As a test of the program alone, VASP made r²SCAN+rVV10 single points on the same structures for 1099 steps of smaller fragments without spin. Its barriers differed from our DFT code's by a mean 0.004 eV (0.6% of their mean size), and by at most 0.03."], "outcome": "The top is a saddle that was converged on DFT's forces, with a negative curvature along its mode. DFT relaxations from its two sides gave the structures before and after it. Those could stop at 0.05 eV/Å, so either may be a shelf and no true minimum.", "top_above_the_reactants_eV": {"rev-vdW-DF2": 0.87, "r²SCAN+rVV10": 1.11, "optB88-vdW": 0.95, "RPBE": 1.22, "range": "0.35 eV, 34% of their mean size (0.24 eV without RPBE)"}, "top_above_the_free_molecule_eV": {"rev-vdW-DF2": -0.17, "r²SCAN+rVV10": 0.09, "optB88-vdW": -0.19, "RPBE": 1.39, "range": "1.58 eV, 343% of their mean size (0.28 eV without RPBE)", "signs": "differ"}, "reaction_energy_eV": {"rev-vdW-DF2": -0.38, "r²SCAN+rVV10": -0.43, "optB88-vdW": -0.17, "RPBE": 1.04, "range": "1.47 eV, 291% of their mean size (0.26 eV without RPBE)", "signs": "differ, but only by RPBE's"}, "rates": {"about": "By transition-state theory, at kT/h over the highest in free energy of the top and the two sides, with no tunnelling, diffusion or count of equivalent paths. Where two fragments meet, a constant is per site, and is to be multiplied by both coverages. The adsorbate's atoms vibrate harmonically on a rigid slab, with imaginary modes and those under 50 cm⁻¹ raised to that, which understates the entropy of what is loosely bound.", "°C": [200, 300, 400], "forward": {"rev-vdW-DF2_zero_point_change_to_the_top_eV": -0.18, "rev-vdW-DF2_prefactor_over_the_top_at_300_°C_per_s": "1.3e+12", "log10_rate_constant_per_s": {"rev-vdW-DF2": [4.8, 6.1, 7.0], "r²SCAN+rVV10": [2.2, 3.9, 5.2], "optB88-vdW": [3.9, 5.4, 6.4], "RPBE": [1.0, 3.0, 4.4], "range": [3.8, 3.1, 2.6], "range_without_RPBE": [2.6, 2.2, 1.8]}}, "backward": {"rev-vdW-DF2_zero_point_change_to_the_top_eV": 0.0, "rev-vdW-DF2_prefactor_over_the_top_at_300_°C_per_s": "1.3e+14", "log10_rate_constant_per_s": {"rev-vdW-DF2": [0.7, 3.1, 4.8], "r²SCAN+rVV10": [-2.4, 0.6, 2.6], "optB88-vdW": [2.1, 4.3, 5.8], "RPBE": [12.1, 12.5, 12.8], "range": [14.5, 11.9, 10.2], "range_without_RPBE": [4.5, 3.7, 3.2]}}, "from_the_gas": {"about": "Of an ideal gas that is trapped at every collision, and then either leaves or takes this step, on 15 sites a nm².", "collisions_per_site_and_s_at_10_Pa": [5200.0, 4700.0, 4300.0], "log10_chance_per_collision": {"rev-vdW-DF2": [-3.8, -4.2, -4.5], "r²SCAN+rVV10": [-6.5, -6.4, -6.4], "optB88-vdW": [-3.6, -4.0, -4.3], "RPBE": [-20.4, -17.9, -16.2], "range": [16.8, 13.9, 11.9], "range_without_RPBE": [2.9, 2.4, 2.1]}}}, "in_rev-vdW-DF2": {"apart": {"Ni(EtCp)2*": "no bond to the slab", "Ni(cyclo[C(CHCH3)CHCHCHCH])(EtCp)*": "Ni to 1 Al and 2 Ni; C to 1 Ni (×2); C to 1 Al and 1 Ni; C to 1 Al (×2)", "H*": "H to 1 Al and 2 Ni"}, "along_the_path": {"before": {"eV_against_the_top_on_the_structures_mesh": -0.72, "parting_C6–H8_Å": 1.11, "bonded": "C to 1 Ni"}, "top": {"eV_against_the_top_on_the_structures_mesh": 0.0, "parting_C6–H8_Å": 1.79, "bonded": "H to 1 Ni; C to 1 Ni"}, "after": {"eV_against_the_top_on_the_structures_mesh": -0.71, "parting_C6–H8_Å": 2.92, "bonded": "C to 1 Al; H to 1 Al and 2 Ni; C to 1 Ni"}}, "at_the_top": {"bonds_to_the_slab_Å": {"H8–Ni(s)": [1.6], "C10–Ni(s)": [2.17]}, "own_bonds_Å": {"C2–C6": 1.5, "C6–C9": 1.39, "C9–C10": 1.49, "Ni1–C12": 2.06, "C10–C12": 1.47, "Ni1–C14": 1.96, "C12–C14": 1.43, "Ni1–C16": 2.05, "C9–C16": 1.46, "C14–C16": 1.43, "C18–C22": 1.53, "Ni1–C25": 2.1, "C22–C25": 1.5, "Ni1–C26": 2.1, "C25–C26": 1.42, "Ni1–C28": 2.13, "C26–C28": 1.44, "Ni1–C30": 2.16, "C28–C30": 1.42, "Ni1–C32": 2.09, "C25–C32": 1.45, "C30–C32": 1.42}, "bader_charge_e": -0.26, "bader_charges_e": {"Ni1": 0.59, "C2": 0.03, "C6": -0.04, "C9": -0.07, "C10": -0.13, "C12": -0.14, "C14": -0.1, "C16": -0.12, "C18": 0.03, "C22": 0.07, "C25": -0.09, "C26": -0.12, "C28": -0.11, "C30": -0.09, "C32": -0.12}, "work_function_eV": {"clean": 4.87, "with_it": 4.0}, "d_band_centre_of_the_bonded_atoms_when_clean_eV": -1.54, "largest_move_of_a_slab_atom_Å": 0.24, "wavenumbers_cm-1": "169i 27 29 41 47 53 68 88 112 126 138 148 171 182 211 223 241 267 276 297 329 340 363 415 441 450 541 561 574 586 616 626 680 758 765 777 790 815 817 822 831 845 864 867 879 887 899 939 970 988 1006 1008 1028 1032 1041 1045 1048 1063 1067 1140 1179 1184 1216 1230 1245 1248 1292 1331 1334 1353 1358 1361 1366 1371 1385 1424 1425 1433 1441 1455 1465 1518 2901 2914 2938 2944 2960 3004 3008 3016 3031 3053 3083 3118 3125 3130 3134 3145 3157", "structure_Å": "Ni1 0.00 0.00 4.61; C2 2.37 -3.18 3.57; H3 2.25 -3.07 4.66; H4 3.27 -2.61 3.28; H5 2.57 -4.24 3.36; C6 1.15 -2.71 2.84; H7 0.36 -3.45 2.67; H8 1.67 -3.08 1.16; C9 0.79 -1.37 2.77; C10 -0.47 -0.82 2.20; H11 -1.38 -1.42 2.35; C12 -0.50 0.56 2.69; H13 -1.34 1.24 2.56; C14 0.81 0.96 3.11; H15 1.17 1.98 3.25; C16 1.55 -0.24 3.29; H17 2.59 -0.29 3.62; C18 -2.80 -2.72 4.59; H19 -1.96 -2.86 3.89; H20 -3.72 -3.05 4.08; H21 -2.64 -3.39 5.45; C22 -2.93 -1.26 5.03; H23 -3.75 -1.17 5.76; H24 -3.22 -0.64 4.17; C25 -1.68 -0.69 5.65; C26 -0.53 -1.39 6.10; H27 -0.36 -2.46 6.01; C28 0.40 -0.44 6.65; H29 1.38 -0.67 7.06; C30 -0.20 0.85 6.59; H31 0.25 1.78 6.92; C32 -1.46 0.71 5.94; H33 -2.15 1.51 5.71; Ni(s) 1.90 -3.93 -0.17; Ni(s) -0.49 -0.66 0.04"}}, "notes": ["Ni(EtCp)2* is taken as it lands from the gas, with no full bond from its Ni to the slab. A form with one may be much lower, and may be the one in which it lands on another face.", "Whatever has over nine atoms other than H is in a wider cell than the rest. Each energy is taken against its own cell's clean slab.", "In RPBE the reactant lies above the free molecule at this structure, so that method's rates here mean little."], "doubts": ["Some of these results are doubtful; see the notes after them."], "notes_on_the_results": {"doubts": ["Ni(cyclo[C(CHCH3)CHCHCHCH])(EtCp)* has a ring that lies on the slab, and holds its Ni by only one carbon, so it's well on the way to splitting."]}, "run_times": ["a search for a fragment's poses with the learned potential PET-MAD (145 atoms): 639 s on 16 vCPUs (AMD EPYC).", "a search for a step's saddles with the learned potential PET-MAD (145 atoms): 1,215 s on 16 vCPUs (AMD EPYC).", "rev-vdW-DF2 search for a saddle and its ends in our DFT code, with the learned potential PET-MAD choosing the steps, 2 runs (145 atoms): 2,693 to 3,526 s each on 16 vCPUs (AMD EPYC).", "rev-vdW-DF2 relaxation of a slab in our DFT code (112 atoms): 39 s on 16 vCPUs (AMD EPYC).", "rev-vdW-DF2 single point on a slab in our DFT code, with a search for lower electronic states, 3 runs (112 to 145 atoms): 33 to 549 s each on 16 vCPUs (AMD EPYC).", "r²SCAN+rVV10 single point on a slab in our DFT code, with a search for lower electronic states, 2 runs (112 to 145 atoms): 213 to 276 s each on 16 vCPUs (AMD EPYC).", "optB88-vdW single point on a slab in our DFT code, with a search for lower electronic states, 2 runs (112 to 145 atoms): 73 to 101 s each on 16 vCPUs (AMD EPYC).", "RPBE single point on a slab in our DFT code, with a search for lower electronic states, 2 runs (112 to 145 atoms): 48 to 91 s each on 16 vCPUs (AMD EPYC).", "searches for saddles and their ends with a learned potential, and not DFT (145 atoms): 14 s on one shared H100.", "rev-vdW-DF2 force constants of an adsorbate by finite differences in our DFT code, 6 runs (145 atoms): 769 to 1,286 s each on 16 vCPUs (AMD EPYC)."]}